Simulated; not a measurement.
{"formula": "C9H13Cl2CuN3", "space_group": "P-1", "property": "band gap", "method": {"name": "HSE06, without phonons or spin–orbit coupling", "program": "dft", "known_error": "In our tests on 44 magnetic insulators of 3d metals, HSE06 missed the measured gap, mostly an edge of absorption, by 0.7 eV on average, and was usually too wide."}, "notes": ["Excitations within a partly filled d shell can absorb light far below this gap.", "Coordinates of k are in the reciprocal axes of the conventional cell.", "The remaining notes are on the crystal's structure and ground state.", "r²SCAN binds monovalent Cu in halides too weakly against divalent Cu and the metal, by 0.3 to 0.5 eV for each Cu atom in our tests against measurement. So it makes the real CuCl, CuBr and CuI unstable, and halides with less Cu too stable.", "r²SCAN+rVV10 can choose the wrong magnetic order, or give one to a crystal that really has none."], "structure": {"cell": {"a": 7.243, "b": 8.565, "c": 9.321, "alpha": 80.96, "beta": 77.2, "gamma": 84.5}, "sites": [["N", "2i", 0.1068, 0.3154, 0.0387], ["N", "2i", 0.1286, 0.7159, 0.532], ["N", "2i", 0.1926, 0.7842, 0.7813], ["H", "2i", 0.0702, 0.8333, 0.2132], ["H", "2i", 0.0855, 0.8216, 0.4769], ["H", "2i", 0.1177, 0.6284, 0.472], ["H", "2i", 0.2293, 0.2667, 0.6229], ["H", "2i", 0.2748, 0.9894, 1.0104], ["H", "2i", 0.304, 0.9535, 0.6077], ["H", "2i", 0.3565, 0.4223, 0.0061], ["H", "2i", 0.3737, 0.8021, 0.0616], ["H", "2i", 0.3883, 0.6055, 0.5691], ["H", "2i", 0.4102, 0.7737, 0.4289], ["H", "2i", 0.4488, 0.397, 0.7372], ["H", "2i", 0.4592, 0.9035, 0.8796], ["H", "2i", 0.4806, 0.8227, 0.6763], ["Cu", "2i", 0.0303, 0.2982, 0.2616], ["C", "2i", 0.0135, 0.7537, 0.0208], ["C", "2i", 0.027, 0.2259, 0.8304], ["C", "2i", 0.195, 0.2798, 0.7401], ["C", "2i", 0.1869, 0.8067, 0.915], ["C", "2i", 0.2666, 0.3676, 0.9519], ["C", "2i", 0.3161, 0.3523, 0.8016], ["C", "2i", 0.3336, 0.8795, 0.9669], ["C", "2i", 0.3296, 0.7248, 0.5375], ["C", "2i", 0.3391, 0.8303, 0.6518], ["Cl", "2i", 0.2097, 0.0417, 0.3111], ["Cl", "2i", 0.2467, 0.4581, 0.2961]], "relaxed_in": "r²SCAN+rVV10", "starting_structure": "a measured one from the Crystallography Open Database"}, "values": {"band_gap_eV": 3.22, "gap_type": "indirect", "valence_top_at": "zone-boundary point k = (0, 0.5, 0)", "conduction_bottom_at": "Γ", "least_direct_gap_eV": 3.28, "least_direct_gap_at": "Γ", "sizes_of_the_largest_moments_within_atomic_spheres_μB": {"Cu": 0.7}}, "ground_state": {"method": "r²SCAN+rVV10", "program": "dft", "energy_above_hull_meV_per_atom": 187, "band_gap_eV": 1.66, "magnetic_order": "antiferromagnetic"}, "notes_on_the_results": {"notes": ["The remaining notes are on the crystal's structure and ground state.", "Its volume ends 6% smaller than in the measured structure from which it began. The calculation leaves out thermal and zero-point expansion."]}, "run_times": {"this_property": ["HSE06 single point with band energies (56 atoms, 18 k-points, bands at 6 k-points, spin-polarised): 87 s on 32 vCPUs (Intel Xeon)."]}}